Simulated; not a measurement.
{"formula": "CuMnO2", "space_group": "C2/m", "property": "relaxed structure and ground state", "method": {"name": "r²SCAN0", "program": "dft", "in_general": "The crystal is relaxed with density functional theory in a plane-wave PAW code, using r²SCAN0, a hybrid of r²SCAN with a quarter of exact exchange, with spin. DFT starts from a learned potential's guess (PET-MAD or PET-OMat) where that lies near the starting structure, and from the starting structure too where the guess goes far. A few collinear magnetic orders are tried wherever a moment survives, and the relaxation keeps the starting symmetry unless such an order lowers it. All this is at 0 K, for perfectly ordered crystals, without zero-point energy, spin–orbit coupling, a Hubbard U or long-range dispersion forces. Here r²SCAN relaxes each crystal first and searches its magnetic orders. r²SCAN0 then relaxes it again on a coarser k-mesh, and its energy is corrected to the usual mesh by the change that r²SCAN shows between the two. In HSE06, where we tested it, that leaves an error of about 2 meV per atom in an insulator, and up to 20 in a metal. Where both functionals give a crystal no moments and a gap of over 0.15 eV, and r²SCAN shows that the coarser mesh displaces its structure, that is corrected in the same way."}, "values": {"volume_Å3_per_atom": 11.39, "density_g_per_cm3": 5.48, "formation_energy_eV_per_atom": -1.552, "band_gap_eV": 2.99, "least_direct_gap_eV": 3.46, "magnetic_order": "antiferromagnetic", "net_spin_moment_μB_per_formula_unit": 0.0, "largest_atomic_spin_moment_μB": 3.36}, "structure": {"cell": {"a": 5.599, "b": 2.867, "c": 5.856, "beta": 104.21}, "sites": [["Cu", "2a", 0, 0, 0], ["Mn", "2d", 0, 0.5, 0.5], ["O", "4i", 0.0913, 0, 0.322]], "relaxed_in": "r²SCAN0", "starting_structure": "a calculated one from the Materials Project", "before_relaxation": {"space_group": "C2/m", "cell": {"a": 5.575, "b": 2.893, "c": 5.875, "beta": 103.97}, "sites": [["Cu", "2a", 0, 0, 0], ["Mn", "2d", 0, 0.5, 0.5], ["O", "4i", 0.095, 0, 0.32]]}}, "notes_on_the_results": {"notes": ["Relaxed CuMnO₂: space group C2/m, 4 atoms in the primitive cell, 11.39 Å³ per atom, 5.48 g/cm³", "Neighbours: Cu has 2 O at 1.83 Å (180° apart) and 2 Cu at 2.87 Å. Mn has 6 O (4 at 1.91 and 2 at 2.27 Å) [MnO₆ octahedron, uneven bonds, angles 83 to 97°]. O has 1 Cu at 1.83 Å and 3 Mn (2 at 1.91 and 1 at 2.27 Å). The shortest Mn–Mn distance is 2.87 Å and Cu–Mn 3.26 Å.", "Formation energy: −1.552 eV per atom, from fcc Cu (space group Fm-3m), antiferromagnetic δ-Mn (space group Im-3m, not its usual form) and O₂ molecules.", "Magnetism: antiferromagnetic, with no net moment. Spins are opposed in all of the Mn–Mn pairs at 2.87 Å and in half at 3.15 Å. The spins form alternating (110) layers, 2.5 Å apart. The moments within atomic spheres, whose radii are about 0.4 of each atom's shortest bond and so grow with it, are Mn ±3.36, O ±0.04 μB. r²SCAN searched the magnetic orders from nine collinear starts, and its best with opposed spins was then relaxed in r²SCAN0, as were parallel spins. In r²SCAN0 it lies 34 meV per Mn below them. In r²SCAN itself, the best order with opposed spins lies 49 meV per Mn below parallel spins.", "r²SCAN had relaxed the crystal to 11.45 Å³ per atom.", "Band gap (r²SCAN0): 2.99 eV, indirect. The least direct gap is 3.46 eV. That is in the zone of the magnetic cell, which is twice as large as the crystal's primitive cell and folds its bands. On this structure r²SCAN's gap is 0.95 eV, and its least direct gap is 1.18 eV."]}, "run_times": {"this_calculation": ["r²SCAN single point, 19 runs (spin-polarised): from 5 s (4 atoms, 192 k-points) to 20 s (4 atoms, 800 k-points) on 4 vCPUs, summing to 3.3 min.", "r²SCAN single point, 3 runs (spin-polarised): from 5 s (16 atoms, 100 k-points, light settings) to 17 s (8 atoms, 450 k-points) on 16 vCPUs (AMD EPYC), summing to 36 s.", "r²SCAN relaxation (4 atoms, 384 k-points, spin-polarised, 7 steps): 11 s on 4 vCPUs (Intel Xeon).", "r²SCAN relaxation (8 atoms, 216 k-points, spin-polarised, 5 steps): 9 s on 16 vCPUs (AMD EPYC).", "r²SCAN0 single point, 3 runs (spin-polarised): from 14 s (4 atoms, 192 k-points) to 21 s (8 atoms, 96 k-points) on 16 vCPUs, summing to 52 s.", "PBEsol+U single point, 4 runs (spin-polarised): from 3 s (4 atoms, 50 k-points) to 4 s (8 atoms, 32 k-points) on 4 vCPUs (Intel Xeon), summing to 14 s.", "PBEsol+U search for the lowest filling of the orbitals, 2 runs (spin-polarised, light settings): 2 s (4 atoms, 50 k-points) and 3 s (8 atoms, 32 k-points) on 4 vCPUs (Intel Xeon).", "r²SCAN0 single point, 2 runs (spin-polarised): 36 s (4 atoms, 192 k-points) and 5.8 min (8 atoms, 96 k-points) on 16 vCPUs.", "r²SCAN0 relaxation, 2 runs (spin-polarised, 5 steps): 44 s (4 atoms, 192 k-points) and 2.1 min (8 atoms, 96 k-points) on 16 vCPUs (Intel Xeon).", "r²SCAN single point with band energies, 3 runs (8 atoms, 450 k-points, spin-polarised): from 12 s (bands at 30 k-points) to 23 s (bands at 730 k-points) on 16 vCPUs, summing to 54 s.", "r²SCAN0 single point with band energies (8 atoms, 72 k-points, bands at 5 k-points, spin-polarised): 28 s on 16 vCPUs (Intel Xeon).", "Together these used 3.5 vCPU-hours."]}}